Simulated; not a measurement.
{"formula": "Ag2ZnSiTe4", "space_group": "I-4", "property": "surface energy and band edges", "of": {"face": "(1 0 1)", "terminations": ["Te, with Zn at 0.54 Å beneath it as cut", "Ag, with Te at 0.76 Å beneath it as cut"]}, "method": {"name": "r²SCAN+rVV10 on a slab", "program": "dft"}, "notes": ["The cut breaks 7.1 Ag–Te (2.75 to 2.79 Å) and 2.4 Zn–Te (2.63 Å) bonds per nm², for the two new faces together.", "The slab's two sides differ, so its energy and stress are their means, and any pair of numbers is in the order of the terminations.", "The slab is bare and stoichiometric. A learned potential (PET-OMat) chose its cut.", "The values leave out spin–orbit coupling.", "The remaining notes are on the crystal's structure and ground state.", "r²SCAN+rVV10 puts Cu's and Ag's filled d levels too high, so such a compound's gap is typically 0.6 to 1.1 eV too narrow, and can close.", "With spin–orbit coupling a gap in r²SCAN+rVV10 is usually too narrow, so it needn't be nearer the real one than the gap without."], "caution": "Some of these results are doubtful; see the notes after them.", "structure": {"cell": {"a": 6.303, "c": 11.816}, "sites": [["Ag", "2a", 0, 0, 0], ["Ag", "2c", 0, 0.5, 0.25], ["Zn", "2b", 0, 0, 0.5], ["Si", "2d", 0, 0.5, 0.75], ["Te", "8g", 0.2243, 0.2593, 0.6269]], "relaxed_in": "r²SCAN+rVV10", "starting_structure": "a calculated one, made by putting other elements into a structure from the Materials Project or the Crystallography Open Database and relaxing it with the learned potential PET-OMat", "slab": {"atoms": 32, "thickness_A": 22.2, "surface_cell": {"a": 6.3, "b": 7.4, "gamma": 115.2}}}, "values": {"mean_surface_energy_J_per_m2": null, "ionisation_energy_eV": null, "electron_affinity_eV": null}, "ground_state": {"method": "r²SCAN+rVV10", "program": "dft", "energy_above_hull_meV_per_atom": 1, "magnetic_order": "none"}, "notes_on_the_results": {"notes": ["As cut, the slab has an electric field inside, from a polar cut or from charge that passes between its sides, and it wasn't relaxed. Another termination of this face needn't have one. Such a field tilts a slab's levels, and makes its energy depend on its thickness. So its figures are unreliable, and none is given as a value."], "on_the_method": {"known_error": "None applies, since it gives no value."}}, "run_times": {"this_property": ["The learned potential PET-OMat, first guess at the structure, which DFT may not use (8 atoms): 7 s on 4 vCPUs (Intel Xeon).", "The learned potential PET-OMat, screening and relaxations of candidate slabs, 5 runs (at most 128 atoms): from 52 s (1 face) to 8.8 min (14 faces) on 16 vCPUs, summing to 13 min.", "r²SCAN+rVV10 single point, 28 runs: from 16 s (16 atoms, 30 k-points) to 8.1 min (64 atoms, 40 k-points, cell with vacuum) on 16 vCPUs, summing to 56 min.", "r²SCAN+rVV10 single point, 10 runs: from 10 s (8 atoms, 54 k-points) to 3.5 min (8 atoms, 891 k-points) on 4 vCPUs, summing to 6.5 min.", "r²SCAN+rVV10 relaxation in a fixed cell, 4 runs (cell with vacuum): from 53 s (40 atoms, 6 k-points, 8 steps) to 2.5 min (80 atoms, 4 k-points, 7 steps) on 16 vCPUs (AMD EPYC), summing to 5.8 min.", "r²SCAN+rVV10 single point with band energies, 2 runs (cell with vacuum): 1.7 min (40 atoms, 9 k-points, bands at 20 k-points) and 7.1 min (80 atoms, 6 k-points, bands at 14 k-points) on 16 vCPUs (AMD EPYC).", "r²SCAN+rVV10 single point with band energies, 2 runs (8 atoms, bands at 1 k-point): 9 s (32 k-points) and 12 s (75 k-points) on 4 vCPUs (AMD EPYC).", "HSE06 single point with band energies (8 atoms, 75 k-points, bands at 4 k-points): 33 s on 16 vCPUs (AMD EPYC).", "HSE06 single point (24 atoms, 4 k-points, cell with vacuum): 7.8 min on 16 vCPUs (Intel Xeon).", "Together these used 25 vCPU-hours.", "These runs were for 9 cuts of its faces together."]}}